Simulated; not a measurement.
{"formula": "Na2YScS4", "space_group": "P2/m", "property": "effective masses", "method": {"name": "r²SCAN without spin–orbit coupling or phonons, as the bare bands' conductivity masses, averaged over each edge's carriers at 300 K", "program": "The DFT code and BoltzTraP2 26.3.1", "known_error": "In our tests against HSE06 with spin–orbit coupling, r²SCAN's mean masses were 8% off for the electrons of 12 semiconductors and 13% off for the holes of nine, which were mostly too light."}, "notes": ["A carrier's mass is the harmonic mean over directions.", "The distance to the next band is the least at one k-point, among the states within 0.1 eV of the edge.", "Coordinates of k are in the reciprocal axes of the conventional cell.", "The remaining notes are on the crystal's structure and ground state.", "The gap in r²SCAN is typically 20 to 30% too narrow, by our tests."], "values": {"electron_mass_mₑ": 0.78, "electron_masses_by_direction_mₑ": {"along b": 0.62, "along a": 0.71, "normal to the ab plane": 1.2}, "electron_density_of_states_mass_mₑ": 1.2, "effective_density_of_conduction_states_at_300_K_per_cm3": 3.2e+19, "conduction_bottom_at": "zone-boundary point k = (0.5, 0.5, −0.5)", "distance_to_the_next_conduction_band_eV": 0.08, "hole_mass_mₑ": 0.88, "hole_masses_by_direction_mₑ": {"along a": 0.6, "along b": 0.65, "normal to the ab plane": 4.8}, "hole_density_of_states_mass_mₑ": 1.6, "effective_density_of_valence_states_at_300_K_per_cm3": 4.9e+19, "valence_top_at": "Γ", "distance_to_the_next_valence_band_eV": 0.0}, "structure": {"cell": {"a": 6.706, "b": 3.871, "c": 6.964, "beta": 108.71}, "sites": [["Na", "1a", 0, 0, 0], ["Na", "1e", 0.5, 0.5, 0], ["Y", "1f", 0, 0.5, 0.5], ["Sc", "1g", 0.5, 0, 0.5], ["S", "2m", 0.2534, 0, 0.7256], ["S", "2n", 0.2708, 0.5, 0.2802]], "relaxed_in": "r²SCAN", "starting_structure": "a calculated one from the Alexandria database"}, "ground_state": {"method": "r²SCAN", "program": "dft", "energy_above_hull_meV_per_atom": 13, "magnetic_order": "none"}, "run_times": {"this_property": ["r²SCAN single point with band energies (8 atoms, 54 k-points, bands at 95 k-points): 9 s on 4 vCPUs (Intel Xeon).", "r²SCAN single point with band energies, 4 runs (8 atoms, 54 k-points): from 5 s (bands at 261 k-points) to 12 s (bands at 320 k-points) on 16 vCPUs (Intel Xeon), summing to 29 s.", "BoltzTraP2, band interpolation and Boltzmann transport (8 atoms, 5 bands, 614 irreducible k-points): 8 s on 4 vCPUs (AMD EPYC).", "Together these used 8.9 vCPU-minutes."]}}